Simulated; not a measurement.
{"formula": "Na", "space_group": "Im-3m", "property": "phonon spectrum", "method": {"name": "harmonic phonons by finite displacements in r²SCAN", "program": "The DFT code for the forces and phonopy 4.13 for the interpolation, with our own scripts for the force constants and sums", "known_error": "In our tests on crystals that r²SCAN makes metals without moments, the entropy at 298 K was typically 2% from the measured one and at worst 13% too low (13 crystals), the highest optical frequency at Γ, without any longitudinal shift, typically 4% and at worst 14% (14), and the zone's boundary wasn't tested."}, "notes": ["The force constants are from frozen waves at 16 distinct wavevectors, on a superlattice that is at least 21 Å across. The softest waves were calculated again with more k-points.", "The electrons are smeared by 0.15 eV, which weakens any anomaly that comes from the Fermi surface.", "The sums over the modes are given whether or not the crystal survives to each temperature, and leave out anharmonicity, thermal expansion and the electrons' part.", "The k-points can move a metal's low modes far: in our tests a denser mesh raised one by half in one metal, and made a large imaginary one real in another.", "An instability that the Fermi surface causes between the calculated wavevectors could be missed, as could a weak one to a uniform strain.", "The Debye temperature is that of a Debye spectrum with the same mean frequency, and can lie far from the usual one, which rests on the sound waves.", "The dispersion's lines are in the reciprocal axes of the conventional cell, and run from Γ up to the wave that doubles the primitive cell. A point with * is interpolated, which is least sure for the lowest branches, and can make a real mode imaginary."], "values": {"has_imaginary_modes": false, "highest_frequency_cm-1": 136, "frequencies_at_zone_boundary_cm-1": {"N": [31, 89, 136], "H": [130, 130, 130]}, "dispersion_cm-1": {"(ζ, 0, 0)": {"ζ = 0": [0, 0, 0], "ζ = 1/4*": [49, 49, 54], "ζ = 1/2*": [92, 92, 94], "ζ = 3/4*": [119, 120, 120], "ζ = 1": [130, 130, 130]}, "(ζ, ζ, 0)": {"ζ = 0": [0, 0, 0], "ζ = 1/8*": [12, 34, 52], "ζ = 1/4*": [22, 63, 96], "ζ = 3/8*": [28, 82, 126], "ζ = 1/2": [31, 89, 136]}, "(ζ, ζ, ζ)": {"ζ = 0": [0, 0, 0], "ζ = 1/4*": [59, 59, 110], "ζ = 1/2*": [104, 104, 104], "ζ = 3/4*": [69, 123, 123], "ζ = 1": [130, 130, 130]}}, "density_of_states": {"bin_width_cm-1": 10, "percent_of_modes": [0, 1, 2, 5, 7, 9, 8, 7, 9, 11, 10, 10, 18, 6]}, "mean_frequency_cm-1": 90, "debye_temperature_of_the_mean_frequency_K": 172, "widest_gap_cm-1": 0, "zero_point_energy_meV_per_atom": 16.7, "vibrational_free_energy_meV_per_atom": {"50 K": 15, "100 K": 7, "200 K": -26, "298 K": -70, "600 K": -250, "1000 K": -550}, "vibrational_entropy_J_per_K_mol_atoms": {"50 K": 9.5, "100 K": 22.4, "200 K": 38.3, "298 K": 48.0, "600 K": 65.3, "1000 K": 78.0}, "isochoric_heat_capacity_J_per_K_mol_atoms": {"50 K": 14.8, "100 K": 21.5, "200 K": 24.0, "298 K": 24.5, "600 K": 24.8, "1000 K": 24.9}, "isochoric_specific_heat_at_298_K_J_per_g_K": 1.07, "mean_on_site_force_constant_N_per_m": {"Na": 12}, "rms_displacement_along_one_axis_at_298_K_Å": {"Na": 0.28}, "rms_displacement_along_one_axis_at_0_K_Å": {"Na": 0.1}}, "measured": ["The measured heat capacity is 28.2 J/(K·mol of atoms), at 298 K (quoted by the CRC Handbook of Chemistry and Physics, 2000).", "The measured standard entropy is 51.3 J/(K·mol of atoms), at 298 K (quoted by the CRC Handbook of Chemistry and Physics, 2000).", "A measured heat capacity is at constant pressure, and so tends to lie above one at constant volume. It also includes any share of the spins and of the conduction electrons.", "A measured entropy includes any share of the spins and of the conduction electrons, and what expansion adds, which a value at a fixed volume leaves out.", "Measured: Debye temperature 158 K (low temperature limit).", "Measured: Debye temperature 159 K (calorimetric, fit to specific heat near half the Debye temperature).", "Measured: heat capacity 28.23 J/(mol K), or 28.23 J/(K·mol of atoms) (bcc).", "Measured: heat capacity 28.24 J/(mol K) (bcc, 298 K).", "Measured: standard entropy 51.3 J/(mol K) (bcc, 298 K).", "Measured: standard entropy 51.21 J/(mol K) (298 K).", "Measured: standard entropy 12.2 cal/(mol K) (298 K, heat capacity integration)."], "structure": {"cell": {"a": 4.224}, "sites": [["Na", "2a", 0, 0, 0]], "relaxed_in": "r²SCAN", "starting_structure": "a measured one from the Crystallography Open Database"}, "ground_state": {"method": "r²SCAN", "program": "dft", "energy_above_hull_meV_per_atom": 0, "magnetic_order": "none"}, "notes_on_the_results": {"notes": ["The zone's boundary is listed only where a wave doubles the cell. The softest mode there moves the atoms mostly across the wavevector.", "The spectrum has no gap wider than 6 cm⁻¹."]}, "run_times": {"this_property": ["r²SCAN single point, 5 runs: from 5 s (1 atom, 6,912 k-points) to 21 s (2 atoms, 3,456 k-points) on 4 vCPUs (Intel Xeon), summing to 48 s.", "r²SCAN single point, 21 runs: from 6 s (2 atoms, 3,456 k-points) to 40 s (2 atoms, 11,664 k-points) on 16 vCPUs, summing to 7.9 min.", "phonopy, phonon spectrum and thermal properties from given force constants (1 atom): 2 s on 4 vCPUs (Intel Xeon).", "phonopy, phonon density of states from given force constants (1 atom): 3 s on 4 vCPUs (Intel Xeon).", "phonopy, phonon dispersion from given force constants (1 atom): 1 s on 4 vCPUs (Intel Xeon).", "Together these used 2.2 vCPU-hours."]}}